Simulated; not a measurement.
{"formula": "HgZnP2O7", "space_group": "C2", "property": "spin–orbit splittings at the band edges", "method": {"name": "r²SCAN with spin–orbit coupling", "program": "dft", "known_error": "In our tests on 11 semiconductors with no atom heavier than tellurium, r²SCAN's split-off energies were typically 5% under the measured ones (in Carrier and Wei, arXiv:cond-mat/0403409), while its gaps are usually too narrow, and its spin splittings have had only one test against measurement (Sakano et al., arXiv:1205.3005)."}, "notes": ["The bands, and so the gap, were made self-consistent with spin–orbit coupling, with no atom moved.", "Coordinates of k are in the reciprocal axes of the conventional cell.", "The remaining notes are on the crystal's structure and ground state.", "The gap in r²SCAN is typically 20 to 30% too narrow, by our tests."], "values": {"r²SCAN_gap_without_the_coupling_eV": 2.69, "r²SCAN_gap_with_the_coupling_eV": 2.65, "valence_top_at": "near k = (0.04, 0, 0.47)", "conduction_bottom_at": "Γ", "valence_spin_splitting_meV": 5, "valence_spin_splitting_coefficient_α_eV_Å": 0.09, "conduction_spin_splitting_meV": 0, "conduction_spin_splitting_coefficient_α_eV_Å": "under 0.05"}, "structure": {"cell": {"a": 6.735, "b": 8.57, "c": 4.549, "beta": 101.66}, "sites": [["Hg", "2a", 0, 0, 0], ["Zn", "2a", 0, 0.3911, 0], ["P", "4c", 0.2092, 0.7115, 0.4143], ["O", "2b", 0, 0.7682, 0.5], ["O", "4c", 0.1366, 0.2073, 0.2908], ["O", "4c", 0.1805, 0.5567, 0.2529], ["O", "4c", 0.2439, 0.3465, 0.7832]], "relaxed_in": "r²SCAN", "starting_structure": "a calculated one from the Open Quantum Materials Database"}, "ground_state": {"method": "r²SCAN", "program": "dft", "energy_above_hull_meV_per_atom": 10, "magnetic_order": "none"}, "notes_on_the_results": {"notes": ["Without the coupling, neither edge is a threefold level that lies clear of the other bands, so no split-off energy is given.", "Spins at the valence edge: the band's two branches lie 4.6 meV apart. The edge lies 0.053 Å⁻¹ from the zone-boundary point k = (0, 0, 0.5), where time reversal makes them meet, and 1.3 meV higher than the band there. Near that point they part by 2αk, with a linear coefficient α of 0.09 eV Å along [1 0 3] and next to nothing across it. The edge was found in a direction in which α is under 0.05 eV Å. The spins keep mostly to one axis, roughly along [2 0 −3]. Their component along it makes up 90% of their squared length, with each direction of k weighted by its splitting squared. Rashba's pattern makes up 48% of the spins' squared length, with the same weights.", "Spins at the conduction edge: the band's two branches lie within 1 meV of each other. Near Γ they have no splitting that is linear in k, or one with a coefficient under 0.05 eV Å. The fit gives about 0.009, which is too small to be resolved here."]}, "run_times": {"this_property": ["r²SCAN+SOC single point with band energies (11 atoms, 80 k-points, with a search for the band edges over many further k-points): 23 s on 16 vCPUs (Intel Xeon)."]}}